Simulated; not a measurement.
{"property": "migration barrier, by several methods", "host": "CdTe", "host_structure": "zinc-blende", "defect": "interstitial Si", "charge": 2, "unpaired_electrons": 0, "definition": "The highest point of the lowest path that was found on which the guest can travel without end in at least one direction, counted from the defect's lowest form (a form is a relaxed local minimum), at a fixed charge and spin. As for diffusion in equilibrium, the path needn't pass through that form, though a guest that starts there has to get out of it first. The guest may take a host atom's site while that atom stays beside it (within 3.3 Å for the lowest form, unless the path has a lower one, and about 4.7 Å on the way, or 0.3 Å more in the larger cell). It leaves out the energy to form the defect, and any trapping at others. That path is r²SCAN's, for travel in all three dimensions. A rough first look in r²SCAN tried the charges +4, +2 and 0. This one was taken as the lowest of those over part of the gap. It needn't be the stable one at a given Fermi level.", "in_every_method": "The structures are r²SCAN's, in fixed supercells on the host's r²SCAN lattice, and the other methods' values are at those. A method shares the doubts of those that it builds on. There is no zero-point, thermal or spin–orbit term, and the two functionals have no added dispersion term. The values are for supercells with no spin polarisation, and a state with opposite moments on two parts of the defect can be lower. A charged cell has a uniform background, and no correction, which would nearly cancel in a barrier.", "check_against_measurements": "Only the two functionals were set against measurements of anything like this defect. The search can miss a lower form or path, which no later method would mend, and a measured barrier can include trapping or be along a harder direction.", "methods": [{"method": "r²SCAN", "program": "dft", "how": "Plane-wave PAW DFT, on the host's r²SCAN lattice, with the supercell fixed and all atoms free. Forms were relaxed from many starts and joined by climbing-image elastic bands, in r²SCAN at 420 eV, in 64 sites with 2×2×2 k-points. The search then went on from its low forms and hops in 128 sites with one mean-value k-point. In all it took 79 relaxations and 60 bands in r²SCAN. r²SCAN's barrier is from single points on the deciding structures, at 520 eV with 2×2×2 k-points. Those runs were made earlier, and aren't among the times below.", "known_error": "It missed 10 loosely measured barriers of interstitials, most in nitrides, by 0.43 eV on average (at worst 1.15 too low).", "barrier_eV": 0.77}, {"method": "HSE06", "program": "dft", "how": "r²SCAN's value, plus the change from r²SCAN to HSE06 in self-consistent single points, in 64 sites at 520 eV with 2×2×2 k-points.", "known_error": "With its own structures it did about as well as r²SCAN on those.", "barrier_eV": 0.78}, {"method": "RPA+ on r²SCAN's orbitals", "program": "dft", "how": "r²SCAN's value, plus the change from r²SCAN to exact exchange with random-phase correlation and a local short-range correction, evaluated once on r²SCAN's orbitals. That is for the whole cell of 64 sites at 500 eV, without the cores' correlation, at the one k-point (½, ½, 0).", "known_error": "It wasn't checked on this sort of defect, and was no nearer than r²SCAN to other guests' measured barriers. Another k-point moved its change by up to 0.24 eV in a test with a small gap, and by 0.03 or less in four others.", "barrier_eV": 0.69, "each_run_with_its_scf": ["52.8 minutes on 32 vCPUs, with 42 GiB", "87.3 minutes on 32 vCPUs, with 42 GiB"]}, {"method": "RPA+ on HSE06's orbitals", "program": "dft", "how": "HSE06's value, plus the change from HSE06 to exact exchange with random-phase correlation and a local short-range correction, evaluated once on HSE06's orbitals. That is for the whole cell of 64 sites at 500 eV, without the cores' correlation, at the one k-point (½, ½, 0).", "known_error": "It wasn't checked on this sort of defect, and was no nearer than r²SCAN to other guests' measured barriers. Other k-points moved its change by up to 0.05 eV in five hops in Si and Ge.", "barrier_eV": 0.69, "each_run_with_its_scf": ["95.0 minutes on 60 vCPUs, with 51 GiB", "52.6 minutes on 60 vCPUs, with 51 GiB"]}, {"method": "CCSD(T) embedded in RPA+", "program": "dft", "how": "The value in RPA+ on HSE06's orbitals, plus the change when coupled cluster with singles, doubles and perturbative triples replaces it for a region around the defect, in the same cell and at the same k-point. It keeps about 8 to 11 virtual natural orbitals for each occupied one, with an MP2 correction for more. The rest of the crystal stays in RPA+.", "known_error": "It wasn't checked on this sort of defect, and was no nearer than r²SCAN to other guests' measured barriers. A larger region or more virtual orbitals moved it by up to 0.03 eV in five simple closed-shell hops.", "why_null": "It wasn't run, since a region of whole shells, with all the nearest neighbours of the atoms that change, would have over about 48 occupied orbitals, the limit that was set for these machines' memory.", "barrier_eV": null}], "structures": {"about": "r²SCAN's places in the smaller cell, in Å, of the atoms near the change, at the minimum and then at the saddle, where like atoms are paired by nearness. The saddle needn't lie beside the minimum, so the arrows needn't show a single hop, and an atom's periodic image may be nearer to the guest than the place that is shown.", "unit_cell_ang": [[6.557, 0.0, 0.0], [0.0, 6.557, 0.0], [0.0, 0.0, 6.557]], "supercell_ang": [[0.0, 0.0, 13.115], [13.115, 0.0, 0.0], [0.0, 13.115, 0.0]], "atoms": ["Si 0.00 0.00 0.00 → 0.99 0.33 0.87", "Te -1.62 -1.62 1.62 → -1.03 -1.17 1.40", "Te 1.62 1.62 1.62 → 0.97 2.27 2.37", "Cd 3.44 0.00 0.00 → 3.22 -0.32 -0.36", "Te 1.62 -1.62 -1.62 → 1.67 -1.92 -2.04", "Te -1.62 1.62 -1.63 → -1.53 1.66 -1.73", "Cd -3.44 0.00 0.00 → -3.27 0.15 -0.11", "Cd 0.00 3.44 0.00 → -0.21 3.54 -0.10", "Cd 0.00 0.00 3.44 → -0.20 -0.02 3.97", "Cd 0.00 -3.44 0.00 → 0.15 -3.38 -0.17", "Cd 3.37 3.37 3.37 → 3.47 3.43 3.40", "Cd -3.37 -3.37 3.37 → -3.59 -3.61 3.62"]}, "run_times": ["r²SCAN single point, in the DFT code, 2 runs (65 atoms): 77 s each on 16 vCPUs (AMD EPYC).", "HSE06 single point, in the DFT code, 2 runs (65 atoms): 274 to 612 s each on 16 vCPUs (AMD EPYC, Intel Xeon).", "RPA+ single point on r²SCAN's orbitals, in the DFT code, 2 runs (65 atoms): 3,168 to 5,241 s each on 32 vCPUs (AMD EPYC).", "RPA+ single point on HSE06's orbitals, in the DFT code, 2 runs (65 atoms): 3,155 to 5,702 s each on 60 vCPUs (AMD EPYC, Intel Xeon)."]}